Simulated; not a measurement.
{"material": "amorphous Si₅₈Al₄₂ oxide", "family": "silicate glasses and oxynitrides", "design": {"base": "Si", "second": "Al", "second_percent": 42, "third": null, "third_percent": 0, "fourth": null, "fourth_percent": 0, "nitrogen": 0}, "nominal_atomic_percent": {"Al": 15.05, "O": 64.16, "Si": 20.79}, "method": "One cell of this glass, which learned potentials quenched from the melt and DFT then relaxed. One cell's values scatter about the glass's. Springs kept the hot anions from pairing. So fast a quench leaves more disorder than a real glass has, and the composition may really crystallise or unmix. VASP then calculated the cells in r²SCAN+rVV10 at one k-point, without spin. A cell counts as relaxed if no force is over 0.15 eV/Å. A learned potential proposes how the ions follow a strain or a field, and directions in which it slides are pinned. That can leave one cell's modulus a fifth too high. The moduli are Voigt's averages, an upper bound. Neighbours are counted within 1.32 times the cation's usual distance to its three nearest anions, and their means are over the cations. The mean bond length averages each kind of bond's median. The formation energy is from the elements' crystals and molecules, whose runs had their own cutoff and k-meshes, with no correction. The electrons' responses are plain r²SCAN's. The spectrum is of independent electrons on a finer mesh, with the empty bands raised by HSE06's shift. Tauc's line is fitted where α is 30,000 to 200,000 per cm, and no gap is given where it ends well below the cells' lowest transitions. The index is at 633 nm, from ε∞ in a finite field, with that spectrum's dispersion.", "check_against_measurements": {"summary": "Against measurements on dense films and bulk glasses of oxides and oxynitrides, this method's mean error, and its root-mean-square error in a change, were: density 1% low and 5% (45 cases); Young's modulus 18% low and 21% (29 cases); index 1% high and 3% (34 cases); dielectric constant κ 3% low and 37% (76 cases); Tauc gap 13% low and 23% (31 cases, and 1 with no value). Over amorphous materials of all sorts, they were 1% high and 2% for 50 bond lengths, and 1% high and 13% for 53 coordination numbers. No formation energy or thermal conductivity was compared.", "properties": {"density": {"bar": "met", "least_change_taken_as_resolved": "12%"}, "Young's modulus": {"bar": "missed, with an error in a change of 21% (23% among films), against a bar of 11% and 64% for predicting no change", "least_change_taken_as_resolved": "26%"}, "refractive index": {"bar": "missed, with an error in a change of 4.1% among films, against a bar of 3.5% and 19% for predicting no change", "least_change_taken_as_resolved": "7%"}, "dielectric constant κ": {"bar": "missed, with an error in a change of 37% (45% among films), against a bar of 15% and 90% for predicting no change", "least_change_taken_as_resolved": "57%"}, "Tauc gap": {"bar": "missed, with an error in a change of 23%, against a bar of 9% and 39% for predicting no change", "least_change_taken_as_resolved": "26%"}, "mean bond length": {"bar": "missed, with an error in a change of 2.7% among films, against a bar of 2% and 22% for predicting no change", "least_change_taken_as_resolved": "4%"}, "mean coordination number": {"bar": "missed, with an error in a change of 13% (15% among films), against a bar of 10% and 69% for predicting no change", "least_change_taken_as_resolved": "17%"}}}, "atoms_in_the_cell": {"Al": 16, "O": 66, "Si": 21}, "density_g_per_cm3": 2.412, "youngs_modulus_gpa": 76.315, "mean_coordination": 4.081, "mean_bond_length_angstrom": 1.69, "formation_energy_ev_per_atom": -3.007, "bulk_modulus_gpa": 53.818, "shear_modulus_gpa": 30.196, "failures": [], "structure_from_the_learned_potential": {"cubic_cell_side_angstrom": 11.297, "positions_angstrom": {"Al": [[5.464, 10.406, 9.097], [0.345, 8.459, 3.459], [8.724, 7.15, 4.081], [8.254, 2.662, 7.012], [3.546, 5.85, 10.061], [6.936, 5.037, 5.704], [3.215, 1.435, 2.639], [9.82, 2.124, 1.927], [5.227, 3.292, 6.241], [5.762, 4.519, 0.309], [3.071, 3.023, 0.397], [0.44, 1.472, 10.779], [9.695, 4.495, 4.564], [10.039, 0.177, 6.249], [9.463, 1.258, 9.038], [10.091, 1.935, 4.386]], "O": [[7.04, 7.926, 7.745], [9.979, 5.845, 3.353], [3.629, 4.741, 3.651], [3.09, 6.729, 6.311], [8.398, 5.604, 5.085], [0.294, 7.407, 2.091], [3.648, 7.168, 11.249], [5.756, 8.456, 1.436], [10.231, 8.091, 4.698], [6.528, 3.99, 10.136], [2.42, 3.024, 2.153], [11.151, 1.493, 9.187], [9.251, 0.315, 4.613], [8.605, 3.023, 8.785], [10.433, 9.889, 6.652], [2.148, 0.182, 2.957], [4.886, 0.382, 10.161], [1.896, 3.111, 4.833], [5.135, 8.674, 6.041], [1.804, 2.713, 10.438], [5.229, 1.627, 6.221], [2.168, 5.087, 9.337], [4.568, 10.626, 7.673], [3.66, 9.899, 0.538], [2.656, 9.354, 6.442], [11.29, 10.006, 2.827], [4.467, 1.795, 3.707], [9.527, 7.407, 7.242], [6.848, 3.748, 6.92], [8.924, 2.949, 5.434], [4.33, 10.822, 4.993], [7.521, 8.0, 5.107], [5.879, 4.078, 4.643], [8.821, 8.468, 9.558], [4.016, 4.398, 11.132], [9.281, 11.21, 10.107], [1.09, 5.059, 3.149], [11.059, 1.287, 2.897], [10.516, 2.61, 0.374], [11.121, 5.118, 0.916], [8.957, 1.032, 7.346], [5.555, 3.832, 1.923], [8.415, 1.187, 2.293], [4.449, 6.297, 8.637], [11.075, 4.3, 5.666], [6.725, 0.646, 4.373], [5.771, 6.267, 6.289], [3.711, 1.377, 0.894], [6.398, 6.112, 0.566], [7.742, 9.697, 0.227], [8.195, 5.799, 8.826], [11.098, 4.209, 9.659], [0.735, 0.34, 0.717], [11.231, 1.62, 5.791], [5.681, 6.2, 3.1], [4.061, 4.359, 6.841], [7.631, 10.053, 2.852], [7.175, 10.493, 8.946], [5.758, 11.096, 1.365], [9.829, 3.3, 3.222], [5.27, 8.927, 10.056], [7.943, 7.344, 2.492], [1.307, 3.229, 7.59], [1.761, 8.052, 4.357], [8.877, 4.507, 10.979], [0.674, 7.706, 6.699]], "Si": [[10.521, 8.308, 6.346], [4.497, 0.019, 0.34], [8.253, 9.965, 9.996], [7.986, 0.206, 3.501], [2.216, 4.02, 3.505], [8.412, 7.392, 8.416], [11.252, 5.894, 2.341], [4.446, 8.537, 0.044], [5.187, 4.651, 3.251], [6.799, 9.856, 1.482], [2.076, 7.939, 5.915], [0.762, 3.109, 6.054], [0.69, 0.031, 2.318], [1.288, 3.793, 9.13], [7.982, 4.377, 9.617], [4.154, 9.924, 6.334], [6.455, 7.849, 6.249], [6.528, 6.947, 1.913], [4.235, 5.929, 7.106], [10.432, 4.204, 11.118], [5.184, 0.87, 4.809]]}}, "structure_relaxed_by_dft": {"cubic_cell_side_angstrom": 11.267, "positions_angstrom": {"Al": [[5.46, 10.371, 9.08], [0.333, 8.438, 3.438], [8.705, 7.13, 4.056], [8.239, 2.65, 6.997], [3.544, 5.842, 10.049], [6.924, 5.017, 5.707], [3.192, 1.436, 2.63], [9.783, 2.123, 1.905], [5.211, 3.274, 6.257], [5.748, 4.493, 0.315], [3.047, 3.015, 0.391], [0.438, 1.452, 10.722], [9.659, 4.485, 4.545], [10.022, 0.183, 6.234], [9.429, 1.251, 9.019], [10.065, 1.94, 4.365]], "O": [[7.01, 7.935, 7.719], [9.945, 5.831, 3.334], [3.63, 4.742, 3.619], [3.089, 6.709, 6.292], [8.371, 5.592, 5.066], [0.287, 7.391, 2.066], [3.631, 7.15, 11.241], [5.733, 8.432, 1.444], [10.206, 8.064, 4.677], [6.505, 3.952, 10.115], [2.405, 3.023, 2.139], [11.121, 1.482, 9.129], [9.225, 0.32, 4.606], [8.592, 3.012, 8.768], [10.417, 9.86, 6.628], [2.134, 0.177, 2.962], [4.856, 0.382, 10.121], [1.908, 3.094, 4.812], [5.111, 8.642, 5.976], [1.788, 2.711, 10.404], [5.19, 1.61, 6.221], [2.173, 5.086, 9.312], [4.585, 10.573, 7.642], [3.646, 9.881, 0.557], [2.646, 9.324, 6.428], [11.229, 9.985, 2.814], [4.447, 1.808, 3.694], [9.485, 7.385, 7.214], [6.833, 3.732, 6.926], [8.9, 2.948, 5.419], [4.304, 10.797, 4.962], [7.508, 7.983, 5.079], [5.862, 4.057, 4.656], [8.797, 8.437, 9.544], [4.003, 4.386, 11.117], [9.279, 11.185, 10.114], [1.092, 5.064, 3.154], [11.028, 1.299, 2.882], [10.467, 2.587, 0.34], [11.113, 5.073, 0.916], [8.923, 1.021, 7.327], [5.584, 3.808, 1.93], [8.387, 1.17, 2.272], [4.453, 6.297, 8.631], [11.051, 4.281, 5.627], [6.702, 0.664, 4.366], [5.763, 6.247, 6.284], [3.696, 1.383, 0.892], [6.374, 6.092, 0.557], [7.743, 9.66, 0.259], [8.15, 5.783, 8.791], [11.067, 4.214, 9.618], [0.744, 0.342, 0.706], [11.205, 1.607, 5.772], [5.702, 6.178, 3.107], [4.048, 4.345, 6.85], [7.594, 10.016, 2.879], [7.17, 10.482, 8.954], [5.751, 11.077, 1.356], [9.78, 3.3, 3.194], [5.266, 8.91, 10.055], [7.941, 7.342, 2.462], [1.319, 3.224, 7.563], [1.752, 8.037, 4.334], [8.849, 4.515, 10.955], [0.671, 7.666, 6.679]], "Si": [[10.491, 8.279, 6.325], [4.481, 0.028, 0.337], [8.25, 9.935, 9.999], [7.962, 0.208, 3.499], [2.216, 4.017, 3.492], [8.374, 7.377, 8.393], [11.224, 5.877, 2.329], [4.434, 8.517, 0.07], [5.194, 4.63, 3.254], [6.78, 9.829, 1.497], [2.068, 7.91, 5.891], [0.771, 3.094, 6.032], [0.68, 0.032, 2.308], [1.291, 3.792, 9.099], [7.953, 4.364, 9.591], [4.142, 9.892, 6.299], [6.435, 7.833, 6.217], [6.521, 6.929, 1.903], [4.229, 5.917, 7.1], [10.403, 4.189, 11.078], [5.159, 0.878, 4.795]]}}, "run_times": ["melt and quench on the learned potential PET-MAD-S 1.6 (with VASP's single points, to correct its pressure), 6 runs (98 to 103 atoms): 3,547 to 4,062 s each on 4 vCPUs (Intel Xeon).", "r²SCAN+rVV10 relaxation in VASP, 6 runs (98 to 103 atoms): 172 to 401 s each on 16 vCPUs (AMD EPYC, Intel Xeon).", "r²SCAN response to a field in VASP, 4 runs (98 to 103 atoms): 856 to 1,540 s each on 16 vCPUs (AMD EPYC).", "r²SCAN+rVV10 force constants in VASP, 4 runs (98 to 103 atoms): 443 to 659 s each on 16 vCPUs (AMD EPYC).", "r²SCAN+rVV10 elastic constants in VASP, 6 runs (98 to 103 atoms): 462 to 969 s each on 16 vCPUs (AMD EPYC, Intel Xeon).", "HSE06 levels in VASP, 4 runs (98 to 103 atoms): 60 to 290 s each on 16 vCPUs (AMD EPYC, Intel Xeon).", "r²SCAN optical spectrum in VASP, 4 runs (98 to 103 atoms): 376 to 1,149 s each on 16 vCPUs (AMD EPYC, Intel Xeon).", "r²SCAN response to a field in VASP (again, by damped steps, as the Born charges had missed their sum rule), 2 runs (98 to 103 atoms): 1,344 to 1,380 s each on 16 vCPUs (AMD EPYC, Intel Xeon)."]}